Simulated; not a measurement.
{"formula": "Pd3Si", "space_group": "Pnma", "property": "electric field gradients and quadrupole couplings", "method": {"name": "r²SCAN", "program": "dft", "known_error": "In our tests on 74 crystals, 83 quadrupole couplings of various elements lay typically 10% from the measured ones, and within 25% four times in five, though small ones can be far off."}, "notes": ["The gradients are for atoms at rest. Vzz is the tensor's principal value of largest size. A site's number counts its element's sites in the structure's order."], "caution": "Some of these results are doubtful; see the notes after them.", "structure": {"cell": {"a": 5.83, "b": 7.548, "c": 5.276}, "sites": [["Pd", "4c", 0.0056, 0.25, 0.0973], ["Pd", "8d", 0.1777, 0.0525, 0.6758], ["Si", "4c", 0.393, 0.25, 0.9692]], "relaxed_in": "r²SCAN", "starting_structure": "a calculated one from the Materials Project"}, "values": {"sites": {"Pd1": {"Vzz_1e21_V_per_m2": null}, "Pd2": {"Vzz_1e21_V_per_m2": null}, "Si": {"Vzz_1e21_V_per_m2": 0.89, "asymmetry": 0.64, "Vzz_axis": "towards a neighbouring Pd"}}}, "ground_state": {"method": "r²SCAN", "program": "dft", "energy_above_hull_meV_per_atom": 0, "magnetic_order": "none"}, "notes_on_the_results": {"notes": ["In 10²¹ V/m², Vzz comes out as −7.6 (asymmetry 0.63) at Pd1 and −4.54 (asymmetry 0.53) at Pd2. That isn't given as a value, since it's what is left of large parts that cancel, on which our codes have disagreed.", "By Löwdin's projections, Si's p orbital along the axis of Vzz holds 0.91 electrons, and the two across it 0.93 each on average. These counts move charge from anions to cations, so they compare only between sites with like neighbours, and to about 0.03 electron. So small an imbalance says little about the gradient.", "The remaining notes are on the crystal's structure and ground state.", "Learned potentials relaxed some other structures of this formula and put them higher, and DFT didn't calculate them, so one may still be lower."]}, "run_times": {"this_property": ["r²SCAN single point with electric field gradients, 2 runs (16 atoms): 12 s (420 k-points) and 38 s (840 k-points) on 16 vCPUs (AMD EPYC).", "r²SCAN single point (16 atoms, 420 k-points): 21 s on 16 vCPUs (AMD EPYC).", "Together these used 19 vCPU-minutes."]}}